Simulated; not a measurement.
{"formula": "YAuGa", "space_group": "P-6m2", "property": "relaxed structure and formation energy", "method": {"name": "r²SCAN", "program": "our DFT code", "known_error": "On alloys and other crystals with few anions or none in our tests, it missed measured formation enthalpies by 0.05 eV per atom and volumes by 1.5% on average. Its competing phases and elements may have used any of our builds. Put on one zero, their energies agreed within 0.13 meV per atom in nine of ten, but about one magnetic run in fifty ended in another state."}, "notes": ["A learned potential took the relaxation's first steps, and DFT finished it. No distortion of lower symmetry was looked for, except any that an order of spins or orbitals brings, so the crystal may be unstable against one.", "The values with spin–orbit coupling rest on a further run, with no atom moved. All the others leave it out. In our tests on six compounds, our DFT code and VASP differed by 0.01 eV per atom on average in the coupling's effect on the formation energy.", "The hull is built from a list of measured and predicted phases of these elements, in the same method. Most of those were relaxed by a learned potential and then loosely by DFT, which in a few left the potential's cell as it was.", "In our tests the cohesive energies of 22 transition metals missed by 0.4 eV per atom on average, and a compound carries its elements' errors in proportion.", "The states at the Fermi level are averaged over about 0.1 eV.", "A label such as Y1 counts that element's sites, in the structure's order.", "The formation energy is relative to hcp Y (ferromagnetic in r²SCAN, unlike the real metal; the moments lower that metal by about 40 meV per Y atom), fcc Au and α-Ga."], "values": {"formation_energy_eV_per_atom": -0.906, "energy_above_hull_meV_per_atom": 15, "cohesive_energy_eV_per_atom": 4.37, "band_gap_eV": 0.0, "states_at_fermi_level_per_eV_per_atom": 0.3, "unenhanced_sommerfeld_coefficient_mJ_per_K2_per_mol_of_atoms": 0.71, "density_g_per_cm3": 9.49, "volume_Å3_per_atom": 20.74, "magnetic_order": "none", "formation_energy_with_spin_orbit_eV_per_atom": -0.931, "band_gap_with_spin_orbit_eV": 0.0, "states_at_fermi_level_with_spin_orbit_per_eV_per_atom": 0.3, "dimensions_of_bonding": 3, "is_polar": false, "nearest_neighbours_Å": {"Au–Ga": 2.61, "Y–Ga": 3.02, "Y–Au": 3.11}, "neighbours": {"Y1": "6 Au at 3.11 Å, 6 Ga at 3.28 Å and 2 Y at 3.55 Å", "Y2": "6 Ga at 3.02 Å, 6 Au at 3.19 Å and 2 Y at 3.55 Å", "Au": "3 Ga at 2.61 Å and 6 Y (3 at 3.11 and 3 at 3.19 Å)", "Ga": "3 Au at 2.61 Å, 6 Y (3 at 3.02 and 3 at 3.28 Å) and 1 Ga at 3.10 Å"}, "shortest_distances_of_other_pairs_Å": {"Au–Au": 3.41}, "lowest_mixture_of_other_formulas": [{"formula": "Y3Au2Ga4", "space_group": "C2/m", "share_of_atoms": 0.5, "formation_energy_eV_per_atom": -0.848, "structure_is_from": "Alexandria"}, {"formula": "Y3Au4Ga2", "space_group": "C2/m", "share_of_atoms": 0.5, "formation_energy_eV_per_atom": -0.89, "structure_is_from": "Alexandria"}], "energy_above_that_mixture_meV_per_atom": -37}, "structure": {"cell": {"a": 4.497, "c": 7.106}, "sites": [["Y", "1a", 0, 0, 0], ["Y", "1b", 0, 0, 0.5], ["Au", "2h", "1/3", "2/3", 0.2399], ["Ga", "2i", "2/3", "1/3", 0.2817]], "relaxed_in": "r²SCAN", "before_relaxation": {"source": "a calculated one from the Alexandria database", "space_group": "P-6m2", "cell": {"a": 4.545, "c": 7.096}, "sites": [["Y", "1a", 0, 0, 0], ["Y", "1b", 0, 0, 0.5], ["Au", "2h", "1/3", "2/3", 0.2398], ["Ga", "2i", "2/3", "1/3", 0.2824]]}}, "notes_on_the_results": {"notes": ["The crystal lies 15 meV per atom above another structure of this formula, one built by analogy with a form of CeAgGa, in space group Imm2. That structure has a formation energy of −0.921 eV per atom and 20.6 Å³ per atom, and is listed with 6 atoms in its primitive cell. On its own mesh of k-points, that structure's gap is zero in r²SCAN.", "No lower state came from starting with parallel spins."]}, "run_times": {"relaxation_and_ground_state": ["The learned potential PET-MAD, first guess at the structure, which DFT may not use (6 atoms): 10 s on 4 vCPUs (Intel Xeon).", "Our DFT code, r²SCAN single point, 5 runs (6 atoms): from 9 s (100 k-points, spin-polarised) to 21 s (320 k-points, spin-polarised, light settings) on 4 vCPUs (Intel Xeon), summing to 75 s.", "Our DFT code, r²SCAN relaxation (6 atoms, 486 k-points, 6 steps): 36 s on 4 vCPUs (Intel Xeon).", "Our DFT code, r²SCAN single point with band energies (6 atoms, 486 k-points, bands at 174 k-points): 41 s on 4 vCPUs (Intel Xeon).", "Our DFT code, r²SCAN single point with density of states (6 atoms, 196 k-points, 1,568-point k-mesh for the density of states): 22 s on 4 vCPUs (Intel Xeon).", "Our DFT code, r²SCAN+SOC single point with density of states (6 atoms, 196 k-points, 1,568-point k-mesh for the density of states): 18 s on 16 vCPUs (Intel Xeon).", "Together these used 17 vCPU-minutes."]}}